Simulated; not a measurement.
{"material": "amorphous Si₃₈Al₃₁Hf₃₁ oxide", "family": "amorphous high-κ oxides", "design": {"base": "Hf", "second": "Si", "second_percent": 38, "third": "Al", "third_percent": 31, "fourth": null, "fourth_percent": 0, "nitrogen": 0}, "nominal_atomic_percent": {"Al": 10.9, "Hf": 10.9, "O": 64.85, "Si": 13.36}, "method": "One cell of this glass, which learned potentials quenched from the melt and DFT then relaxed. One cell's values scatter about the glass's. Springs kept the hot anions from pairing. So fast a quench leaves more disorder than a real glass has, and the composition may really crystallise or unmix. VASP then calculated the cells in r²SCAN+rVV10 at one k-point, without spin. A cell counts as relaxed if no force is over 0.15 eV/Å. A learned potential proposes how the ions follow a strain or a field, and directions in which it slides are pinned. That can leave one cell's modulus a fifth too high. The moduli are Voigt's averages, an upper bound. Neighbours are counted within 1.32 times the cation's usual distance to its three nearest anions, and their means are over the cations. The mean bond length averages each kind of bond's median. The formation energy is from the elements' crystals and molecules, whose runs had their own cutoff and k-meshes, with no correction. The electrons' responses are plain r²SCAN's. The spectrum is of independent electrons on a finer mesh, with the empty bands raised by HSE06's shift. Tauc's line is fitted where α is 30,000 to 200,000 per cm, and no gap is given where it ends well below the cells' lowest transitions. The index is at 633 nm, from ε∞ in a finite field, with that spectrum's dispersion.", "check_against_measurements": {"summary": "Against measurements on dense films and bulk glasses of oxides and oxynitrides, this method's mean error, and its root-mean-square error in a change, were: density 1% low and 5% (45 cases); Young's modulus 18% low and 21% (29 cases); index 1% high and 3% (34 cases); dielectric constant κ 3% low and 37% (76 cases); Tauc gap 13% low and 23% (31 cases, and 1 with no value). Over amorphous materials of all sorts, they were 1% high and 2% for 50 bond lengths, and 1% high and 13% for 53 coordination numbers. No formation energy or thermal conductivity was compared.", "properties": {"density": {"bar": "met", "least_change_taken_as_resolved": "12%"}, "Young's modulus": {"bar": "missed, with an error in a change of 21% (23% among films), against a bar of 11% and 64% for predicting no change", "least_change_taken_as_resolved": "26%"}, "refractive index": {"bar": "missed, with an error in a change of 4.1% among films, against a bar of 3.5% and 19% for predicting no change", "least_change_taken_as_resolved": "7%"}, "dielectric constant κ": {"bar": "missed, with an error in a change of 37% (45% among films), against a bar of 15% and 90% for predicting no change", "least_change_taken_as_resolved": "57%"}, "Tauc gap": {"bar": "missed, with an error in a change of 23%, against a bar of 9% and 39% for predicting no change", "least_change_taken_as_resolved": "26%"}, "mean bond length": {"bar": "missed, with an error in a change of 2.7% among films, against a bar of 2% and 22% for predicting no change", "least_change_taken_as_resolved": "4%"}, "mean coordination number": {"bar": "missed, with an error in a change of 13% (15% among films), against a bar of 10% and 69% for predicting no change", "least_change_taken_as_resolved": "17%"}}}, "atoms_in_the_cell": {"Al": 12, "Hf": 11, "O": 66, "Si": 13}, "density_g_per_cm3": 4.836, "youngs_modulus_gpa": 99.187, "mean_coordination": 4.806, "mean_bond_length_angstrom": 1.87, "formation_energy_ev_per_atom": -3.243, "static_dielectric_constant": 9.009, "refractive_index": 1.737, "tauc_gap_ev": 6.066, "bulk_modulus_gpa": 84.047, "shear_modulus_gpa": 38.052, "electronic_dielectric_constant": 2.961, "hse06_gap_between_levels_at_gamma_ev": 5.554, "failures": [], "structure_from_the_learned_potential": {"cubic_cell_side_angstrom": 10.831, "positions_angstrom": {"Al": [[1.873, 9.348, 10.605], [4.177, 0.583, 4.326], [7.159, 1.896, 7.076], [7.689, 6.529, 0.543], [9.705, 3.214, 4.206], [8.227, 1.319, 1.666], [6.256, 9.679, 7.859], [7.677, 9.56, 10.743], [2.705, 8.986, 7.537], [6.251, 9.848, 2.498], [9.76, 2.752, 8.425], [5.78, 5.204, 9.474]], "Hf": [[4.815, 8.605, 10.28], [0.861, 0.513, 2.512], [0.838, 0.604, 5.72], [3.204, 6.718, 4.754], [4.828, 6.918, 7.287], [2.883, 1.406, 10.082], [6.692, 4.753, 5.92], [10.111, 6.166, 5.886], [6.654, 2.264, 3.956], [0.269, 7.202, 9.204], [2.529, 2.801, 3.576]], "O": [[10.347, 4.653, 3.344], [0.295, 6.854, 7.279], [2.098, 2.631, 5.625], [5.725, 3.7, 10.25], [9.87, 8.705, 2.333], [1.822, 3.074, 10.026], [4.982, 6.428, 3.277], [0.782, 6.651, 2.157], [6.682, 7.712, 7.881], [1.91, 2.029, 1.863], [4.405, 2.287, 3.832], [1.113, 6.355, 4.734], [9.263, 9.977, 10.235], [2.044, 9.904, 1.652], [6.043, 0.74, 7.826], [5.782, 0.264, 3.629], [0.285, 2.126, 7.303], [8.549, 10.056, 4.153], [7.486, 9.697, 6.638], [3.055, 8.213, 3.404], [7.421, 5.879, 9.701], [0.431, 8.304, 0.185], [4.504, 5.526, 5.752], [1.899, 10.267, 6.761], [2.325, 4.81, 3.338], [10.454, 4.247, 8.964], [9.597, 1.676, 9.755], [7.427, 10.584, 1.376], [0.219, 1.966, 3.995], [9.387, 6.637, 0.75], [4.75, 9.449, 1.628], [6.856, 5.509, 1.644], [3.415, 10.202, 10.101], [5.867, 5.162, 7.743], [9.952, 0.831, 1.298], [4.666, 4.101, 1.761], [0.973, 0.179, 10.367], [9.682, 7.787, 4.839], [5.67, 2.72, 6.401], [6.756, 8.394, 3.236], [9.826, 0.071, 6.285], [8.187, 2.971, 7.802], [4.729, 6.681, 9.466], [1.87, 4.318, 7.688], [9.131, 7.591, 8.941], [7.558, 1.161, 5.527], [1.446, 5.773, 9.881], [8.386, 5.815, 7.066], [2.912, 7.456, 6.638], [4.338, 1.77, 0.486], [6.666, 2.334, 1.624], [7.089, 6.426, 4.952], [6.835, 8.064, 0.394], [3.121, 7.983, 0.56], [1.725, 8.586, 8.945], [4.5, 8.973, 8.03], [8.541, 2.128, 3.171], [10.698, 4.138, 5.806], [5.016, 7.992, 5.331], [6.094, 4.208, 3.893], [4.27, 0.456, 6.026], [3.656, 1.81, 8.286], [0.296, 10.044, 4.112], [2.435, 0.566, 4.001], [8.146, 3.608, 5.092], [6.373, 9.844, 9.62]], "Si": [[5.364, 2.955, 0.783], [1.086, 3.403, 6.626], [8.377, 10.579, 5.683], [7.93, 6.751, 8.339], [1.222, 4.33, 9.23], [10.186, 0.42, 10.499], [6.053, 7.405, 4.228], [9.822, 9.067, 3.911], [3.258, 8.824, 1.958], [5.655, 5.088, 2.596], [10.512, 7.548, 1.4], [4.715, 1.486, 7.143], [0.85, 5.547, 3.32]]}}, "structure_relaxed_by_dft": {"cubic_cell_side_angstrom": 10.839, "positions_angstrom": {"Al": [[1.875, 9.345, 10.617], [4.175, 0.582, 4.338], [7.153, 1.887, 7.091], [7.678, 6.538, 0.553], [9.715, 3.207, 4.196], [8.227, 1.318, 1.673], [6.261, 9.672, 7.861], [7.675, 9.568, 10.755], [2.708, 9.008, 7.537], [6.257, 9.849, 2.504], [9.766, 2.765, 8.399], [5.784, 5.211, 9.488]], "Hf": [[4.815, 8.615, 10.288], [0.855, 0.51, 2.481], [0.846, 0.62, 5.703], [3.201, 6.726, 4.769], [4.824, 6.92, 7.296], [2.873, 1.398, 10.129], [6.721, 4.736, 5.956], [10.109, 6.169, 5.876], [6.654, 2.258, 3.961], [0.279, 7.215, 9.188], [2.546, 2.799, 3.548]], "O": [[10.345, 4.663, 3.349], [0.299, 6.848, 7.266], [2.111, 2.643, 5.605], [5.731, 3.712, 10.277], [9.892, 8.737, 2.319], [1.826, 3.077, 10.029], [4.986, 6.427, 3.302], [0.775, 6.665, 2.164], [6.681, 7.718, 7.882], [1.938, 2.003, 1.825], [4.425, 2.286, 3.85], [1.115, 6.353, 4.737], [9.264, 9.98, 10.252], [2.045, 9.895, 1.655], [6.038, 0.73, 7.835], [5.779, 0.251, 3.639], [0.289, 2.14, 7.288], [8.555, 10.07, 4.149], [7.502, 9.703, 6.649], [3.065, 8.215, 3.414], [7.421, 5.898, 9.714], [0.434, 8.302, 0.174], [4.498, 5.533, 5.767], [1.885, 10.279, 6.759], [2.317, 4.804, 3.326], [10.468, 4.252, 8.952], [9.622, 1.663, 9.707], [7.423, 10.595, 1.38], [0.244, 1.98, 3.964], [9.376, 6.645, 0.768], [4.758, 9.449, 1.632], [6.841, 5.515, 1.651], [3.414, 10.21, 10.118], [5.869, 5.166, 7.759], [9.945, 0.855, 1.282], [4.66, 4.087, 1.791], [0.969, 0.17, 10.403], [9.705, 7.801, 4.825], [5.665, 2.722, 6.431], [6.761, 8.393, 3.248], [9.83, 0.105, 6.269], [8.181, 2.988, 7.792], [4.735, 6.688, 9.483], [1.891, 4.313, 7.69], [9.144, 7.606, 8.943], [7.536, 1.156, 5.534], [1.45, 5.785, 9.877], [8.396, 5.816, 7.082], [2.913, 7.477, 6.642], [4.359, 1.758, 0.495], [6.678, 2.345, 1.642], [7.098, 6.416, 4.976], [6.832, 8.074, 0.4], [3.125, 7.984, 0.56], [1.734, 8.601, 8.949], [4.5, 8.98, 8.041], [8.553, 2.111, 3.184], [10.721, 4.153, 5.802], [5.033, 7.997, 5.355], [6.111, 4.205, 3.915], [4.256, 0.465, 6.038], [3.648, 1.794, 8.324], [0.297, 10.074, 4.105], [2.434, 0.582, 3.991], [8.17, 3.597, 5.1], [6.381, 9.846, 9.623]], "Si": [[5.371, 2.954, 0.797], [1.102, 3.413, 6.614], [8.381, 10.592, 5.682], [7.937, 6.761, 8.35], [1.23, 4.334, 9.23], [10.185, 0.423, 10.495], [6.067, 7.404, 4.251], [9.835, 9.088, 3.902], [3.264, 8.823, 1.964], [5.655, 5.082, 2.621], [10.517, 7.558, 1.393], [4.703, 1.487, 7.167], [0.847, 5.55, 3.318]]}}, "run_times": ["melt and quench on the learned potential PET-MAD-S 1.6 (with VASP's single points, to correct its pressure), 6 runs (97 to 102 atoms): 5,695 to 6,499 s each on 4 vCPUs (AMD EPYC).", "r²SCAN+rVV10 relaxation in VASP, 6 runs (97 to 102 atoms): 207 to 521 s each on 16 vCPUs (AMD EPYC, Intel Xeon).", "r²SCAN response to a field in VASP, 4 runs (97 to 102 atoms): 1,545 to 1,936 s each on 16 vCPUs (AMD EPYC).", "r²SCAN+rVV10 force constants in VASP, 4 runs (97 to 102 atoms): 417 to 661 s each on 16 vCPUs (AMD EPYC, Intel Xeon).", "r²SCAN+rVV10 elastic constants in VASP, 5 runs (97 to 102 atoms): 753 to 1,512 s each on 16 vCPUs (AMD EPYC, Intel Xeon).", "HSE06 levels in VASP, 4 runs (97 to 102 atoms): 109 to 241 s each on 16 vCPUs (AMD EPYC, Intel Xeon).", "r²SCAN optical spectrum in VASP, 4 runs (97 to 102 atoms): 536 to 916 s each on 16 vCPUs (AMD EPYC).", "r²SCAN+rVV10 elastic constants in VASP, with no result: 1,730 s on 16 vCPUs (AMD EPYC)."]}